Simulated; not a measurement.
{"property": "hyperfine couplings of a paramagnetic defect, as ESR and ENDOR would see them", "host": "wurtzite AlN", "formula": "AlN", "defect": "S on a site of N next to a vacancy of Al", "symbol": "S_N–v_Al", "charge": -1, "spin_S": "1/2", "method": "Every coupling is calculated by DFT, and not measured, in the plane-wave PAW program VASP 6.6.1 (a patched build), with the tensors as in Szász, Hornos, Marsman and Gali (Phys. Rev. B 88, 075202). Each is under its method's name: the screened hybrid HSE06; DD-PBE0, an unscreened hybrid with a share of 1/ε∞ = 0.236 of exact exchange (with ε∞ from r²SCAN in our DFT code); the meta-GGA r²SCAN; or the GGA PBEsol. With less exact exchange a trapped carrier tends to spread further. The cell has 160 sites, on r²SCAN's lattice from our DFT code, with the Γ point alone, a cutoff of 400 eV and the PAW files Al_GW, N and S_GW. The starting structure and the spin came from an earlier search over sites, shapes and spins, in r²SCAN and HSE06 in our DFT code. HSE06 relaxed it at that spin, aiming at forces under 0.05 eV/Å. Each method was then made self-consistent at that one structure and spin, from HSE06's orbitals. To show the one k-point's error, which is probably smaller in the hybrids, PBEsol was also run on a 2×2×2 Monkhorst–Pack mesh. The contact term includes VASP's perturbative term for the core's polarisation at N, which VASP finds with a GGA's potential in every method. It leaves out the frozen core's polarisation at Al and S. The calculation is scalar-relativistic, with no spin–orbit coupling, and so has no g shift and no orbital term. It has no vibrations either. Nuclear spins, moments and abundances are from EasySpin's table, after Stone (IAEA INDC(NDS)-0658 and 0650).", "lab_check": "For nuclei other than transition-metal guests' own, the method passed its check against 73 measured couplings of 45 centres: HSE06's median error in a coupling's size was 7%, with 65 within 30%. DD-PBE0's was 7%, r²SCAN's 10% and PBEsol's 19%. HSE06's median error in 16 measured quadrupole couplings' sizes was 8%, and 58 of 71 centres had the point group of their source's model. Signs weren't checked, and many of the measured values were read from abstracts or from others' tables. Another 8 measured centres have no finished calculation.", "known_error": "In tests in HSE06 on a few centres, the largest coupling of the atom with the most spin changed by up to 7% in a cell twice as large (5 centres, in SiC, AlN, Si₃N₄ and HfO₂), by up to 3% with a higher cutoff and finer grids (9 centres), and by under 1% when relaxed further (10). In the first two of those tests, weaker couplings changed by up to 11% and 6%. All of those were at the Γ point. For five more centres in smaller cells of InGaZnO₄, In₂O₃ and ZnO, three of them at a mean-value point, the higher cutoff and finer grids changed none by over 4%. In narrower gaps the spin reaches further, and the errors are larger: for Se⁺ in Si, in PBEsol, 512 sites on a mesh changed the nearest Si's coupling by about 20%, and a weaker one by over a factor of two. Each PAW file was tested on a few small radicals or free ions, against all-electron X2C in PySCF in the same functional, with the coupling's operator by our own code. Each isotope below has VASP's error in a for the worst test with s-like spin, and for the worst with pure p or d spin, whose a comes from polarisation alone, where there was such a test. Those errors are percentages of the all-electron HSE06 value, and a positive one lies on the side away from zero. With p or d spin, much of r²SCAN's and PBEsol's difference from HSE06 in a is this error in the core's treatment, so b and the atoms' spins compare the functionals more fairly. The field gradients weren't tested in that way. Quadrupole couplings of B, Zn, Ga, Ge and In may be somewhat off. Searching 61 defects again, with three times the random moves, found a lower state at 7 of their 183 stable charges (4%).", "definitions": "Couplings are for H = S·A·I, with the state's whole spin S, and include the sign of the isotope's magnetic moment. The isotropic part a is the contact term. The axial part b is half of the dipolar principal value of largest size, so an axial tensor has a + 2b along its axis and a − b across it. At g = 2, 28.0 MHz splits a line by 1 mT. Vzz is the electric field gradient's principal value of largest size, and η is |Vxx − Vyy|/|Vzz|. In the methods other than HSE06, b and Vzz are from the principal values whose axes lie nearest to HSE06's. An atom's spin is the net spin, in electrons, of all the space that is nearer to it than to any other atom, so a vacancy's is shared among its neighbours. The parts by angular momentum are those within its PAW sphere, which misses much of a diffuse orbital and can take in some of a neighbour's. Places are in Å from the defect's middle. They and the axes are in the Cartesian frame of the primitive cell below. A small v is a vacancy.", "notes": ["The quadrupole coupling of Al may be somewhat too small, through its PAW file."], "structure_in_HSE06": {"in_words": "One S lies 0.40 Å from a 4-fold site of N, with 3 Al at 2.21 to 2.24 Å. A 4-fold site of Al is empty, 1.49 Å from the S.", "atoms_as_element_x_y_z_spin": ["S -0.60 0.37 -0.24 0.04", "N 0.61 -2.37 -0.42 0.01", "N 2.38 0.66 -0.46 0.82", "Al -0.94 2.48 0.32 0.00", "Al -2.60 -0.46 0.31 0.01", "Al -0.92 0.51 -2.45 0.00", "N 0.60 -0.36 2.54 0.00"]}, "spin_on_all_atoms_by_element": {"HSE06": {"Al": 0.02, "N": 0.94, "S": 0.04}, "DD-PBE0": {"Al": 0.02, "N": 0.94, "S": 0.04}, "r²SCAN": {"Al": 0.01, "N": 0.94, "S": 0.04}, "PBEsol": {"Al": 0.03, "N": 0.92, "S": 0.05}, "PBEsol on the mesh": {"Al": 0.03, "N": 0.93, "S": 0.04}}, "isotopes": {"³³S": {"I": "3/2", "γ/2π_MHz/T": 3.272, "Q_barn": -0.0678, "natural_abundance_percent": 0.76, "tests_on_radicals": {"with s-like spin": {"all_electron_a_in_HSE06_MHz": 230, "VASP's_error_percent": {"HSE06": 1, "r²SCAN": -3, "PBEsol": 3}}, "with pure p spin": {"all_electron_a_in_HSE06_MHz": 34.3, "VASP's_error_percent": {"HSE06": -1, "r²SCAN": -18, "PBEsol": 18}}, "VASP's_error_in_b_in_HSE06_percent": 0}}, "¹⁴N": {"I": "1", "γ/2π_MHz/T": 3.078, "Q_barn": 0.02044, "natural_abundance_percent": 99.632, "tests_on_radicals": {"with s-like spin": {"all_electron_a_in_HSE06_MHz": 127, "VASP's_error_percent": {"HSE06": 2, "r²SCAN": 13, "PBEsol": 5}}, "with pure p spin": {"all_electron_a_in_HSE06_MHz": 26.2, "VASP's_error_percent": {"HSE06": 6, "r²SCAN": 67, "PBEsol": 22}}, "VASP's_error_in_b_in_HSE06_percent": 3}}, "²⁷Al": {"I": "5/2", "γ/2π_MHz/T": 11.103, "Q_barn": 0.1466, "natural_abundance_percent": 100.0, "tests_on_radicals": {"with s-like spin": {"all_electron_a_in_HSE06_MHz": 640, "VASP's_error_percent": {"HSE06": -1, "r²SCAN": -5, "PBEsol": 0}}, "with pure p spin": {"all_electron_a_in_HSE06_MHz": -118, "VASP's_error_percent": {"HSE06": 4, "r²SCAN": 11, "PBEsol": -4}}, "VASP's_error_in_b_in_HSE06_percent": 0}}}, "about_the_shells": "No symmetry was imposed on the runs. The approximate point group has those of the crystal's operations that keep the nearby atoms within 0.07 Å (0.2 Å in a flexible network, if its bonds match), and the main spins and their couplings within 15%, in HSE06 or on a mesh if one was run. Spins and tensors are averaged over it, since the supercell and its k-point often have less symmetry than the defect. Where they split like nuclei by more than that, the group found is too low. A shell is the nuclei of one element that lie about as far from the defect's middle and whose principal values match within about 5% of the largest, by symmetry or by chance. Its values are their mean, and its place, neighbours and axis are those of one of them. Only the defect's own atoms, those with the most spin and the most strongly coupled are given, and none that lies nearly as close to the defect's image in the next cell. The values are for one frozen structure, whose spin can be gathered on fewer atoms than ESR finds. A real centre that hops or tunnels between like distortions shows their average, and one on another of the host's sites may differ.", "approximate_point_group": "C1", "shells": [{"nucleus": "³³S", "count": 1, "role": "the defect's own", "place_Å": "-0.60 0.37 -0.24", "from_the_nearest_atom_with_the_most_spin_Å": 3.0, "neighbours": "3 Al at 2.21 to 2.24 Å", "spin_on_each_atom": {"HSE06": 0.042, "DD-PBE0": 0.043, "r²SCAN": 0.045, "PBEsol": 0.046, "PBEsol on the mesh": 0.036}, "spin_in_its_sphere_in_HSE06": {"s": 0.005, "p": 0.027, "d": 0.001}, "isotropic_a_MHz": {"HSE06": 24.3, "DD-PBE0": 24.3, "r²SCAN": 23.7, "PBEsol": 9.48, "PBEsol on the mesh": 6.24}, "axial_b_MHz": {"HSE06": 4.4, "DD-PBE0": 4.45, "r²SCAN": 4.57, "PBEsol": 4.78, "PBEsol on the mesh": 3.4}, "principal_values_in_HSE06_MHz": [33.1, 20.0, 19.9], "axis_of_b_in_HSE06": "0.99 -0.05 0.09", "quadrupole_coupling_eQVzz/h_MHz": {"HSE06": 3.83, "DD-PBE0": 3.82, "r²SCAN": 3.87, "PBEsol": 4.66, "PBEsol on the mesh": 4.44}, "η_in_HSE06": 0.54}, {"nucleus": "¹⁴N", "count": 1, "role": "the one with the most spin in HSE06", "place_Å": "2.38 0.66 -0.46", "neighbours": "3 Al at 1.87 to 1.89 Å", "spin_on_each_atom": {"HSE06": 0.823, "DD-PBE0": 0.821, "r²SCAN": 0.795, "PBEsol": 0.663, "PBEsol on the mesh": 0.647}, "spin_in_its_sphere_in_HSE06": {"s": 0.021, "p": 0.52}, "isotropic_a_MHz": {"HSE06": 30.4, "DD-PBE0": 29.9, "r²SCAN": 52.6, "PBEsol": 21.0, "PBEsol on the mesh": 20.1}, "core's_part_of_a_in_HSE06_MHz": -37.3, "axial_b_MHz": {"HSE06": 37.6, "DD-PBE0": 37.6, "r²SCAN": 37.0, "PBEsol": 30.2, "PBEsol on the mesh": 29.3}, "principal_values_in_HSE06_MHz": [106, -7.2, -7.11], "axis_of_b_in_HSE06": "0.84 0.45 -0.32", "quadrupole_coupling_eQVzz/h_MHz": {"HSE06": 5.4, "DD-PBE0": 5.4, "r²SCAN": 5.22, "PBEsol": 4.19, "PBEsol on the mesh": 4.07}, "η_in_HSE06": 0.04}, {"nucleus": "²⁷Al", "count": 1, "place_Å": "2.14 2.37 0.27", "from_the_nearest_atom_with_the_most_spin_Å": 1.87, "neighbours": "4 N at 1.87 to 1.89 Å", "spin_on_each_atom": {"HSE06": -0.001, "DD-PBE0": -0.001, "r²SCAN": -0.003, "PBEsol": 0.001, "PBEsol on the mesh": 0.001}, "spin_in_its_sphere_in_HSE06": {"s": -0.003, "p": -0.005, "d": 0.004}, "isotropic_a_MHz": {"HSE06": -29.9, "DD-PBE0": -29.7, "r²SCAN": -30.8, "PBEsol": -23.8, "PBEsol on the mesh": -23.0}, "axial_b_MHz": {"HSE06": 1.06, "DD-PBE0": 1.06, "r²SCAN": 0.82, "PBEsol": 0.95, "PBEsol on the mesh": 0.95}, "principal_values_in_HSE06_MHz": [-31.2, -30.8, -27.8], "axis_of_b_in_HSE06": "-0.44 0.78 0.44", "quadrupole_coupling_eQVzz/h_MHz": {"HSE06": 3.13, "DD-PBE0": 3.13, "r²SCAN": 2.96, "PBEsol": 2.92, "PBEsol on the mesh": 2.89}, "η_in_HSE06": 0.82}, {"nucleus": "²⁷Al", "count": 1, "place_Å": "3.72 -0.41 0.27", "from_the_nearest_atom_with_the_most_spin_Å": 1.87, "neighbours": "4 N at 1.87 to 1.90 Å", "spin_on_each_atom": {"HSE06": 0.001, "DD-PBE0": 0.001, "r²SCAN": -0.001, "PBEsol": 0.002, "PBEsol on the mesh": 0.001}, "spin_in_its_sphere_in_HSE06": {"s": -0.003, "p": -0.005, "d": 0.005}, "isotropic_a_MHz": {"HSE06": -29.3, "DD-PBE0": -29.1, "r²SCAN": -30.1, "PBEsol": -23.4, "PBEsol on the mesh": -22.1}, "axial_b_MHz": {"HSE06": 1.32, "DD-PBE0": 1.32, "r²SCAN": 1.03, "PBEsol": 0.96, "PBEsol on the mesh": 0.91}, "principal_values_in_HSE06_MHz": [-31.0, -30.3, -26.7], "axis_of_b_in_HSE06": "-0.48 0.73 -0.49", "quadrupole_coupling_eQVzz/h_MHz": {"HSE06": 3.93, "DD-PBE0": 3.93, "r²SCAN": 3.77, "PBEsol": 3.81, "PBEsol on the mesh": 3.8}, "η_in_HSE06": 0.66}, {"nucleus": "²⁷Al", "count": 1, "place_Å": "2.15 0.51 -2.33", "from_the_nearest_atom_with_the_most_spin_Å": 1.89, "neighbours": "4 N at 1.87 to 1.89 Å", "spin_on_each_atom": {"HSE06": 0.003, "DD-PBE0": 0.003, "r²SCAN": 0.001, "PBEsol": 0.004, "PBEsol on the mesh": 0.004}, "spin_in_its_sphere_in_HSE06": {"s": -0.003, "p": -0.004, "d": 0.004}, "isotropic_a_MHz": {"HSE06": -25.8, "DD-PBE0": -25.5, "r²SCAN": -26.4, "PBEsol": -20.0, "PBEsol on the mesh": -19.6}, "axial_b_MHz": {"HSE06": 1.25, "DD-PBE0": 1.24, "r²SCAN": 1.07, "PBEsol": 1.0, "PBEsol on the mesh": 1.02}, "principal_values_in_HSE06_MHz": [-27.2, -26.8, -23.3], "axis_of_b_in_HSE06": "0.52 0.30 0.80", "quadrupole_coupling_eQVzz/h_MHz": {"HSE06": 4.56, "DD-PBE0": 4.56, "r²SCAN": 4.26, "PBEsol": 3.94, "PBEsol on the mesh": 3.91}, "η_in_HSE06": 0.72}, {"nucleus": "¹⁴N", "count": 1, "place_Å": "5.26 0.51 -0.35", "from_the_nearest_atom_with_the_most_spin_Å": 2.89, "neighbours": "4 Al at 1.88 to 1.90 Å", "spin_on_each_atom": {"HSE06": 0.038, "DD-PBE0": 0.038, "r²SCAN": 0.042, "PBEsol": 0.044, "PBEsol on the mesh": 0.037}, "spin_in_its_sphere_in_HSE06": {"s": 0.002, "p": 0.028}, "isotropic_a_MHz": {"HSE06": 4.21, "DD-PBE0": 4.14, "r²SCAN": 5.11, "PBEsol": 2.77, "PBEsol on the mesh": 3.14}, "core's_part_of_a_in_HSE06_MHz": -2.09, "axial_b_MHz": {"HSE06": 2.27, "DD-PBE0": 2.29, "r²SCAN": 2.48, "PBEsol": 2.45, "PBEsol on the mesh": 2.03}, "principal_values_in_HSE06_MHz": [8.75, 1.95, 1.94], "axis_of_b_in_HSE06": "1.00 -0.05 0.03", "quadrupole_coupling_eQVzz/h_MHz": {"HSE06": 0.11, "DD-PBE0": 0.11, "r²SCAN": 0.13, "PBEsol": 0.12, "PBEsol on the mesh": 0.08}, "η_in_HSE06": 0.39}, {"nucleus": "¹⁴N", "count": 1, "place_Å": "3.71 3.22 -0.36", "from_the_nearest_atom_with_the_most_spin_Å": 2.89, "neighbours": "4 Al at 1.88 to 1.90 Å", "spin_on_each_atom": {"HSE06": 0.031, "DD-PBE0": 0.031, "r²SCAN": 0.034, "PBEsol": 0.039, "PBEsol on the mesh": 0.038}, "spin_in_its_sphere_in_HSE06": {"s": 0.002, "p": 0.022}, "isotropic_a_MHz": {"HSE06": 3.7, "DD-PBE0": 3.64, "r²SCAN": 4.38, "PBEsol": 2.64, "PBEsol on the mesh": 3.1}, "core's_part_of_a_in_HSE06_MHz": -1.64, "axial_b_MHz": {"HSE06": 1.83, "DD-PBE0": 1.84, "r²SCAN": 2.04, "PBEsol": 2.15, "PBEsol on the mesh": 2.07}, "principal_values_in_HSE06_MHz": [7.37, 1.87, 1.86], "axis_of_b_in_HSE06": "0.44 0.90 0.04", "quadrupole_coupling_eQVzz/h_MHz": {"HSE06": -0.04, "DD-PBE0": -0.04, "r²SCAN": -0.05, "PBEsol": -0.04, "PBEsol on the mesh": -0.05}}, {"nucleus": "²⁷Al", "count": 1, "caution": "Some of these results are doubtful; see the notes after them.", "place_Å": "-2.60 -0.46 0.31", "from_the_nearest_atom_with_the_most_spin_Å": 5.16, "neighbours": "3 N at 1.86 to 1.88 Å and 1 S at 2.23 Å", "spin_on_each_atom": {"HSE06": 0.009, "DD-PBE0": 0.009, "r²SCAN": 0.01, "PBEsol": 0.011, "PBEsol on the mesh": 0.011}, "spin_in_its_sphere_in_HSE06": {"p": 0.003, "d": 0.001}, "isotropic_a_MHz": {"HSE06": 3.14, "DD-PBE0": 3.25, "r²SCAN": 4.52, "PBEsol": 3.56, "PBEsol on the mesh": 9.09}, "axial_b_MHz": {"HSE06": 1.53, "DD-PBE0": 1.55, "r²SCAN": 1.66, "PBEsol": 1.93, "PBEsol on the mesh": 1.66}, "principal_values_in_HSE06_MHz": [6.21, 1.62, 1.59], "axis_of_b_in_HSE06": "0.89 0.37 -0.25", "quadrupole_coupling_eQVzz/h_MHz": {"HSE06": 8.07, "DD-PBE0": 8.08, "r²SCAN": 7.7, "PBEsol": 7.7, "PBEsol on the mesh": 7.6}, "η_in_HSE06": 0.31, "notes_on_the_results": {"caution": ["Between the one k-point and the mesh, PBEsol differs by over a third in this shell's largest hyperfine coupling, so every method is rough there."]}}], "agreement_between_methods": {"about": "Each is against HSE06. The overlap is 1 − Σ|s − s′|/Σ(|s| + |s′|) over all atoms, and is 1 where their spins are the same. The counts and the mean are over the shells above that have a principal value of 5 MHz or more in HSE06, and the mean is of the changes' sizes, in the principal value whose axis lies nearest to that of HSE06's largest. DD-PBE0 has nearly HSE06's share of exact exchange in this host, so their agreement is little test.", "DD-PBE0": {"overlap_of_the_atoms'_spins": 1.0, "shells_with_the_same_sign_of_a": "8 of 8", "same_strongest_shell": true, "mean_change_in_the_largest_principal_value_percent": 1}, "r²SCAN": {"overlap_of_the_atoms'_spins": 0.96, "shells_with_the_same_sign_of_a": "8 of 8", "same_strongest_shell": true, "mean_change_in_the_largest_principal_value_percent": 10}, "PBEsol": {"overlap_of_the_atoms'_spins": 0.84, "shells_with_the_same_sign_of_a": "8 of 8", "same_strongest_shell": true, "mean_change_in_the_largest_principal_value_percent": 21}}, "host_crystal": {"space_group": "P6_3mc", "primitive_cell_Å": ["3.1071 0.0000 0.0000", "-1.5536 2.6908 0.0000", "0.0000 0.0000 4.9789"], "supercell_matrix": [[-4, 0, 0], [1, -2, 2], [2, 5, 0]], "nearest_image_Å": 12.4}, "run_times": ["a rough start in PBEsol or PBEsol+U, an HSE06 relaxation, and the couplings in HSE06 and then in the three other methods, and in PBEsol on a mesh, in VASP (159 atoms): 3,365 s on 16 vCPUs (AMD EPYC)."]}